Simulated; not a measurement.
{"material": "amorphous Sb₄₀Ge₆Te₅₄", "nominal_atomic_percent": {"Ge": 6.0, "Sb": 40.0, "Te": 54.0}, "how_its_cells_were_made": "A learned potential (a NEP) cooled 6 melts of about 100 atoms (starting temperature 1200 K) at 2.1 to 6.3 K/ps, under 0.3 GPa, and another, PET-MAD, annealed them. VASP, in r²SCAN+rVV10 without spin, then relaxed each glass's atoms and volume at 0 K. The melts were cooled under a load, which was chosen to bring six trial glasses near their measured densities. So fast a quench leaves more disorder than a real glass has, and the composition may really crystallise or unmix.", "cell": "Number 1 of 3. One cell's values scatter about the glass's.", "atoms_in_the_cell": {"Ge": 6, "Sb": 40, "Te": 54}, "structure": {"method": "A learned potential's quench, last relaxed in r²SCAN+rVV10 by our DFT code.", "cubic_cell_side_angstrom": 15.205, "positions_angstrom": {"Ge": [[11.12, 13.51, 2.52], [7.85, 8.78, 4.19], [4.68, 3.14, 4.62], [8.06, 2.93, 1.71], [13.65, 13.05, 12.33], [5.57, 13.05, 12.94]], "Sb": [[4.0, 14.93, 7.41], [11.09, 10.79, 11.33], [6.19, 12.05, 5.52], [14.1, 7.52, 0.88], [9.57, 8.27, 7.93], [10.34, 5.86, 0.23], [2.45, 6.07, 6.12], [4.2, 8.34, 9.22], [1.85, 1.72, 14.6], [0.81, 14.8, 1.1], [0.9, 12.66, 8.65], [11.46, 10.19, 14.23], [1.5, 0.87, 3.63], [4.42, 1.81, 13.09], [9.16, 6.43, 4.12], [7.47, 5.89, 10.32], [13.89, 7.02, 6.75], [2.71, 3.92, 1.07], [4.18, 10.96, 14.39], [13.65, 1.43, 1.26], [6.97, 11.9, 2.16], [13.17, 12.44, 14.92], [12.74, 14.21, 8.22], [7.13, 5.56, 6.07], [0.08, 10.2, 0.94], [10.78, 1.76, 4.74], [3.04, 11.66, 10.47], [7.78, 14.25, 8.69], [3.02, 10.82, 3.41], [0.43, 14.85, 12.18], [8.55, 0.44, 13.05], [12.54, 10.52, 7.49], [7.42, 8.54, 14.75], [0.25, 3.74, 12.89], [2.91, 8.9, 6.63], [9.06, 12.75, 5.51], [1.4, 0.18, 9.48], [11.55, 2.67, 13.06], [3.64, 5.84, 12.22], [12.88, 2.93, 8.29]], "Te": [[11.55, 4.72, 10.99], [5.9, 9.21, 2.48], [11.31, 13.72, 11.39], [13.03, 4.45, 14.66], [13.64, 8.53, 13.49], [2.62, 8.93, 1.28], [5.65, 12.3, 8.29], [6.64, 9.14, 6.41], [14.21, 5.73, 10.88], [12.97, 0.13, 3.71], [0.3, 6.69, 4.44], [4.11, 12.91, 1.8], [0.39, 9.11, 7.84], [4.05, 1.61, 2.57], [11.53, 7.81, 1.99], [7.31, 2.43, 11.38], [6.1, 14.99, 5.57], [4.98, 5.63, 8.94], [3.11, 2.52, 6.59], [7.33, 3.04, 4.85], [5.34, 8.73, 12.82], [0.09, 3.23, 2.86], [1.75, 11.37, 13.0], [7.82, 13.1, 11.41], [9.11, 5.06, 8.11], [4.05, 14.26, 11.05], [4.31, 5.7, 4.01], [8.75, 14.64, 3.08], [0.23, 11.49, 3.44], [10.59, 0.81, 8.12], [12.1, 8.78, 5.31], [2.15, 13.14, 6.13], [10.7, 3.21, 2.32], [6.38, 1.47, 8.89], [12.28, 3.99, 5.73], [12.76, 12.8, 5.77], [13.87, 10.89, 10.88], [8.77, 3.27, 14.18], [8.01, 11.36, 14.73], [0.17, 4.56, 8.6], [14.71, 0.91, 7.27], [7.81, 8.67, 10.11], [9.79, 11.22, 8.08], [2.65, 3.31, 11.14], [11.25, 14.51, 0.01], [11.89, 8.01, 9.51], [7.69, 5.72, 1.78], [1.62, 6.06, 14.28], [6.29, 14.95, 14.7], [5.21, 3.98, 14.72], [13.86, 1.66, 11.35], [1.91, 7.63, 10.75], [9.51, 7.41, 13.14], [9.58, 10.71, 3.59]]}}, "density": {"method": "The volume that VASP's r²SCAN+rVV10 gave after the learned potential's quench.", "known_error": "It was about 4% under the measured density in 32 chalcogenide glasses and films.", "g_per_cm3": 5.76}, "thermal_conductivity": {"method": "Calculated by the harmonic theory of Allen and Feldman, in r²SCAN+rVV10 without spin, by our plane-wave PAW DFT code. That relaxed the cell's atoms again at its volume, to 0.003 eV/Å, and found its force constants by perturbation theory, at 300 eV and Γ. They were interpolated to 4×4×4 wavevectors, with the long-ranged forces of the Born charges. A mode's diffusivity sums its couplings to the others by the heat flux, and we gave that sum's delta function a Gaussian's standard deviation of 0.27 meV, which is four spacings of the lower half of the modes. The modes have Bose–Einstein statistics, and the structure is frozen at every temperature. Anharmonicity, the long free paths of sound waves, any electrons' heat and a film's interfaces are left out.", "known_error": "It usually reads low, and it failed its check on changes. For about 35 chalcogenide glasses and films at room temperature, it gave a median of about 0.75 of the measured value, and 0.6 to 1.15 for eight in ten. Most bulk selenides read about 0.7, as did Ge₂Sb₂Te₅, the best-measured film, while one laboratory's films and two Te-rich glasses mostly read high. It followed the changes among bulk Ge–Ga–Se glasses, but among like tellurides it did worse than assuming none. Other temperatures are unchecked, and many such glasses soften or crystallise below 600 K.", "cautions": ["Some of these results are doubtful; see the notes after them."], "at_300_k_w_per_m_k": 0.146, "along_x_y_and_z_at_300_k_w_per_m_k": [0.159, 0.135, 0.143], "by_temperature_w_per_m_k": {"100 K": 0.137, "150 K": 0.142, "200 K": 0.144, "250 K": 0.145, "300 K": 0.146, "400 K": 0.146, "500 K": 0.146, "600 K": 0.147}, "notes_on_the_results": {"cautions": ["In this cell, some interpolated modes away from Γ are imaginary, and are left out."]}}, "dielectric_response": {"method": "Perturbation theory in r²SCAN+rVV10 by our DFT code, on one shifted k-point, with the ions' part from the harmonic modes at Γ. One soft mode can dominate that part in a cell.", "known_error": "These weren't checked against measurements, and defect levels in a quenched cell's gap can inflate them. In 99 chalcogenide cells the electronic constant was a median 6% above that of a method in VASP, and the static one 9%. In this cell, the program warned that the k-points may be too few for this response.", "electronic_dielectric_constant": 21.1, "static_dielectric_constant": 48.0, "mean_born_charges_e": {"Ge": 2.18, "Sb": 2.56, "Te": -2.13}}, "notes_on_the_results": {"remarks": ["3 of the 6 melts showed Bragg peaks at first, and ended amorphous only when cooled again, faster.", "3 of the 6 melts ended with crystallites or stacked layers, and are left out."]}, "run_times": ["r²SCAN+rVV10 relaxation, perturbation theory with a field and Allen–Feldman sums in our DFT code (100 atoms): 3,327 s on 16 vCPUs (AMD EPYC)."]}